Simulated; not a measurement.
{"formula": "Nb6P2N", "space_group": "C2/m", "property": "orbital make-up of the electronic states", "method": {"name": "r²SCAN, with Löwdin's projections of the states", "program": "our DFT code", "known_error": "In our tests on 61 crystals, our DFT code and VASP agreed within 0.05 eV on a centre and 1 point on a share nine times in ten, but another choice of orbitals often changes a share by 10 to 60% of itself, and typically moves a centre by 0.1 eV, or by 0.3 for an early metal's d and 0.7 for a metal's p."}, "notes": ["Our DFT code projects the states on free atoms' orbitals, made orthogonal by Löwdin's method, and our own script averages over energy, so counts and shares are approximate.", "A shell's centre is the mean energy of the middle 80% of its filled states, over all its element's atoms, and its marks are the means around their 10% and 90% points. Its count includes its share of the bonds, so a formally empty shell has one too.", "What a shell has below the lowest energy that is counted, as in the 2s bands of N, O and F, is left out, so its count can be short.", "Energies are from the Fermi level, and states are counted down to −12 eV. A shell may have gaps between its marks, so its centre is a mean and needn't be a level. Weight in a distant band can pull a mark far out, and the centre too.", "Densities of states are of both spins, and are converged to about 5%, except beside narrow peaks and in dips. Those at the Fermi level are averaged over about 0.1 eV, so beside a steep edge they take in its tail.", "The rest of the states lies in shells that aren't named, such as most elements' outer s, or in no orbital, as between the atoms. Most metals' empty p shells aren't projected on, so their neighbours' counts and shares take in part of that weight."], "values": {"filled_shells": {"Nb 4d": {"electrons_per_atom": 4.1, "centre_eV": -2.79, "lower_mark_eV": -6.1, "upper_mark_eV": -0.8}, "P 3p": {"electrons_per_atom": 3.5, "centre_eV": -5.09, "lower_mark_eV": -6.6, "upper_mark_eV": -2.6}, "N 2p": {"electrons_per_atom": 4.0, "centre_eV": -6.21, "lower_mark_eV": -7.2, "upper_mark_eV": -4.1}}, "states_at_the_fermi_level_per_eV_per_atom": 0.46, "mean_states_per_eV_per_atom_in_ranges_from_the_fermi_level": {"−1.5 to 0 eV": 0.46, "−0.3 to 0 eV": 0.42, "0 to 0.3 eV": 0.53, "0 to 1.5 eV": 0.69}, "shares_at_the_fermi_level_percent": {"Nb 4d": 87, "P 3p": 4, "N 2p": 3, "the rest": 6}, "states_at_the_fermi_level_per_eV_per_atom_of_its_element": {"Nb 4d": 0.6, "P 3p": 0.088, "N 2p": 0.11}}, "structure": {"cell": {"a": 10.411, "b": 3.353, "c": 7.759, "beta": 91.35}, "sites": [["Nb", "4i", 0.0467, 0, 0.7265], ["Nb", "4i", 0.3521, 0, 0.5654], ["Nb", "4i", 0.3694, 0, 0.9497], ["P", "4i", 0.2619, 0, 0.2459], ["N", "2a", 0, 0, 0]], "relaxed_in": "r²SCAN", "starting_structure": "a calculated one from the Alexandria database"}, "ground_state": {"method": "r²SCAN", "program": "our DFT code", "energy_above_hull_meV_per_atom": 67, "magnetic_order": "none"}, "notes_on_the_results": {"notes": ["Within 1.5 eV of the Fermi level the density of states, per eV and atom and averaged over about 0.1 eV, is highest (0.92) at the lower end of that range. Within 1.5 eV of the Fermi level it is lowest (0.35) at −0.85 eV."]}, "run_times": {"this_property": ["Our DFT code, r²SCAN single point with density of states (9 atoms, 605 k-points, 3,969-point k-mesh for the density of states): 42 s on 16 vCPUs (AMD EPYC)."]}}